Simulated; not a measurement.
{"formula": "ScNiSb", "space_group": "P6_3/mmc", "property": "relaxed structure and formation energy", "method": {"name": "r²SCAN", "program": "dft", "known_error": "On compounds other than oxides and halides in our tests, it missed measured formation enthalpies by 0.06 eV per atom and volumes by 1.6% on average. Its competing phases and elements may have used any of our builds. Put on one zero, their energies agreed within 0.13 meV per atom in nine of ten, but about one magnetic run in fifty ended in another state."}, "notes": ["The values with spin–orbit coupling rest on a further run, with no atom moved. All the others leave it out.", "The hull is built from a list of measured and predicted phases of these elements, in the same method. Most of those were relaxed by a learned potential and then loosely by DFT, which in a few left the potential's cell as it was.", "In our tests the cohesive energies of 22 transition metals missed by 0.4 eV per atom on average, and a compound carries its elements' errors in proportion.", "The states at the Fermi level are averaged over about 0.1 eV.", "A label such as Sc1 counts that element's sites, in the structure's order.", "The formation energy is relative to hcp Sc (ferromagnetic in r²SCAN, unlike the real metal; the moments lower that metal by about 40 meV per Sc atom), ferromagnetic fcc Ni and rhombohedral Sb."], "caution": "Some of these results are doubtful; see the notes after them.", "structure": {"cell": {"a": 4.189, "c": 14.616}, "sites": [["Sc", "2a", 0, 0, 0], ["Sc", "2b", 0, 0, 0.25], ["Ni", "4f", "1/3", "2/3", 0.158], ["Sb", "4f", "1/3", "2/3", 0.6169]], "relaxed_in": "r²SCAN", "before_relaxation": {"source": "a guess, made by putting other elements into a known structure and scaling its cell", "space_group": "P6_3/mmc", "cell": {"a": 3.975, "c": 16.307}, "sites": [["Sc", "2a", 0, 0, 0], ["Sc", "2b", 0, 0, 0.25], ["Ni", "4f", "1/3", "2/3", 0.1237], ["Sb", "4f", "1/3", "2/3", 0.6255]]}}, "values": {"formation_energy_eV_per_atom": -0.777, "energy_above_hull_meV_per_atom": 209, "cohesive_energy_eV_per_atom": 4.52, "band_gap_eV": 0.0, "states_at_fermi_level_per_eV_per_atom": 0.54, "unenhanced_sommerfeld_coefficient_mJ_per_K2_per_mol_of_atoms": 1.27, "density_g_per_cm3": 6.74, "volume_Å3_per_atom": 18.51, "magnetic_order": "none", "formation_energy_with_spin_orbit_eV_per_atom": -0.776, "band_gap_with_spin_orbit_eV": 0.0, "states_at_fermi_level_with_spin_orbit_per_eV_per_atom": 0.54, "dimensions_of_bonding": 3, "is_polar": false, "nearest_neighbours_Å": {"Ni–Sb": 2.49, "Sc–Ni": 2.77, "Sc–Sb": 2.96}, "neighbours": {"Sc1": "6 Sb at 2.96 Å, 6 Ni at 3.34 Å and 2 Sc at 3.65 Å", "Sc2": "6 Ni at 2.77 Å, 6 Sb at 3.10 Å and 2 Sc at 3.65 Å", "Ni": "3 Sb at 2.49 Å, 1 Ni at 2.69 Å and 6 Sc (3 at 2.77 and 3 at 3.34 Å)", "Sb": "3 Ni at 2.49 Å and 6 Sc (3 at 2.96 and 3 at 3.10 Å)"}, "shortest_distances_of_other_pairs_Å": {"Sb–Sb": 3.89}, "lowest_mixture_of_other_formulas": [{"formula": "ScSb", "space_group": "Fm-3m", "share_of_atoms": 0.667, "formation_energy_eV_per_atom": -1.121, "structure_is_from": "the Materials Project"}, {"formula": "Ni", "share_of_atoms": 0.333}], "energy_above_that_mixture_meV_per_atom": -30}, "measured": ["Measured on ScNiSb (F-43m): band gap 0.38 eV (Arrhenius fit of resistivity)."], "notes_on_the_results": {"notes": ["DFT reaches this structure both by itself and after a learned potential has taken the relaxation's first steps. No distortion of lower symmetry was looked for, except any that an order of spins or orbitals brings, so the crystal may be unstable against one.", "The crystal's relaxation moved far from the starting structure.", "The crystal lies 209 meV per atom above another structure of this formula, one from the Materials Project in space group F-43m. That structure has a formation energy of −0.986 eV per atom and 18.7 Å³ per atom, and is listed with 3 atoms in its primitive cell. On its own mesh of k-points, that structure's gap is 0.4 eV in r²SCAN (a full calculation, which looks between those k-points, may find it up to 1 eV narrower, or closed). The Materials Project or the COD lists a sample in that space group.", "No lower state came from starting with parallel or opposed spins."]}, "run_times": {"relaxation_and_ground_state": ["The learned potential PET-OMat, first guess at the structure, which DFT may not use (12 atoms): 9 s on 4 vCPUs (AMD EPYC).", "r²SCAN single point, 11 runs (12 atoms): from 8 s (300 k-points, light settings) to 66 s (72 k-points, spin-polarised) on 4 vCPUs, summing to 4.5 min.", "r²SCAN single point, 2 runs (24 atoms, 150 k-points, spin-polarised, light settings): 39 to 47 s each on 16 vCPUs (Intel Xeon).", "r²SCAN relaxation (12 atoms, 243 k-points, 5 steps): 17 s on 16 vCPUs (Intel Xeon).", "r²SCAN relaxation, 2 runs (12 atoms, 98 k-points): 8 s (2 steps) and 20 s (7 steps) on 4 vCPUs.", "r²SCAN single point with band energies (12 atoms, 300 k-points, bands at 108 k-points): 15 s on 16 vCPUs (Intel Xeon).", "r²SCAN single point with density of states (12 atoms, 98 k-points, 784-point k-mesh for the density of states): 11 s on 4 vCPUs (AMD EPYC).", "r²SCAN+SOC single point with density of states (12 atoms, 98 k-points, 784-point k-mesh for the density of states): 16 s on 16 vCPUs (AMD EPYC).", "Together these used 57 vCPU-minutes."]}}